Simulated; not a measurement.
{"formula": "K2(NO2)(NO3)", "space_group": "P1", "property": "relaxed structure and formation energy", "method": {"name": "r²SCAN", "program": "dft", "known_error": "On oxides and halides in our tests, it missed measured formation enthalpies by 0.07 eV per atom and volumes by 1% on average. Its competing phases and elements may have used any of our builds. Put on one zero, their energies agreed within 0.13 meV per atom in nine of ten, but about one magnetic run in fifty ended in another state."}, "notes": ["A learned potential took the relaxation's first steps, and DFT finished it. No distortion of lower symmetry was looked for, except any that an order of spins or orbitals brings, so the crystal may be unstable against one.", "The hull is built from a list of measured and predicted phases of these elements, in the same method. Most of those were relaxed by a learned potential and then loosely by DFT, which in a few left the potential's cell as it was.", "A label such as K1 counts that element's sites, in the structure's order.", "The formation energy is relative to bcc K, N₂ molecules and O₂ molecules.", "Our list of phases has no other structure of this formula, so none was compared.", "The gap in r²SCAN is typically 20 to 30% too narrow, by our tests."], "structure": {"cell": {"a": 4.494, "b": 5.19, "c": 6.708, "alpha": 89.55, "beta": 106.12, "gamma": 94.23}, "sites": [["K", "1a", 0, 0, 0], ["K", "1a", 0.1632, 0.5308, 0.5158], ["N", "1a", 0.5041, 0.4641, 0.0081], ["N", "1a", 0.581, 0.0433, 0.5329], ["O", "1a", 0.3149, 0.041, 0.4076], ["O", "1a", 0.429, 0.6841, 0.9404], ["O", "1a", 0.7025, 0.248, 0.6289], ["O", "1a", 0.7199, 0.8408, 0.566], ["O", "1a", 0.7752, 0.457, 0.1243]], "relaxed_in": "r²SCAN", "before_relaxation": {"source": "a calculated one from the Alexandria database", "space_group": "P1", "cell": {"a": 4.631, "b": 5.25, "c": 7.063, "alpha": 90.01, "beta": 108.91, "gamma": 94.26}, "sites": [["K", "1a", 0, 0, 0], ["K", "1a", 0.1268, 0.5235, 0.5178], ["N", "1a", 0.4884, 0.4646, 0.0072], ["N", "1a", 0.5506, 0.0349, 0.5349], ["O", "1a", 0.2805, 0.0345, 0.4111], ["O", "1a", 0.4248, 0.6866, 0.9403], ["O", "1a", 0.6808, 0.2401, 0.6294], ["O", "1a", 0.6844, 0.8302, 0.5679], ["O", "1a", 0.7622, 0.4476, 0.1201]]}}, "values": {"formation_energy_eV_per_atom": -1.013, "energy_above_hull_meV_per_atom": 17, "cohesive_energy_eV_per_atom": 3.84, "band_gap_eV": 2.9, "gap_is_direct": false, "least_direct_gap_eV": 2.93, "density_g_per_cm3": 2.06, "volume_Å3_per_atom": 16.65, "magnetic_order": "none", "dimensions_of_bonding": 3, "is_polar": true, "nearest_neighbours_Å": {"N–O": 1.25, "K–O": 2.71}, "neighbours": {"K1": "7 O at 2.71 to 3.11 Å and 2 N at 3.17 and 3.19 Å [2 more N at 3.41 to 3.44 Å]", "K2": "8 O at 2.72 to 2.86 Å", "N1": "2 O at 1.25 and 1.26 Å (115° apart) and 2 K at 3.17 and 3.26 Å", "N2": "3 O (2 at 1.25 and 1 at 1.26 Å)", "O1, O2, O3, O4 and O5": "1 N at 1.25 to 1.26 Å and 3 K at 2.71 to 3.11 Å"}, "shortest_distances_of_other_pairs_Å": {"K–N": 3.12}, "lowest_mixture_of_other_formulas": [{"formula": "KNO3", "space_group": "Pnma", "share_of_atoms": 0.778, "formation_energy_eV_per_atom": -1.059, "structure_is_from": "the Materials Project"}, {"formula": "K3NO4", "space_group": "Pnma", "share_of_atoms": 0.178, "formation_energy_eV_per_atom": -1.158, "structure_is_from": "the Materials Project"}, {"formula": "N2", "space_group": "Pa-3", "share_of_atoms": 0.044, "formation_energy_eV_per_atom": -0.016, "structure_is_from": "the Materials Project"}], "energy_above_that_mixture_meV_per_atom": 17}, "notes_on_the_results": {"notes": ["No moments survive from a start with parallel spins.", "The band gap is indirect, from the zone-boundary point k = (0, 0.5, −0.5) to a point near k = (−0.51, 0.26, 0.09). The least direct gap lies at a point near k = (0.44, 0.17, 0.17). Here k is in the reciprocal axes of the conventional cell."]}, "run_times": {"relaxation_and_ground_state": ["The learned potential PET-MAD, first guess at the structure, which DFT may not use (9 atoms): 13 s on 4 vCPUs (Intel Xeon).", "r²SCAN single point, 2 runs (9 atoms): 19 s (72 k-points, spin-polarised) and 25 s (280 k-points) on 4 vCPUs (Intel Xeon 6975P-C).", "r²SCAN relaxation (9 atoms, 72 k-points, 15 steps): 41 s on 4 vCPUs (Intel Xeon 6975P-C).", "r²SCAN single point with band energies, 2 runs (9 atoms, 72 k-points): 11 s (bands at 61 k-points) and 14 s (bands at 240 k-points) on 4 vCPUs (AMD EPYC 9R45).", "Together these used 8.2 vCPU-minutes."]}}